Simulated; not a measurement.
{"material": "Li(110) on B-ended NbB₂(0001) (aluminium diboride structure)", "family": "metal films on borides", "design": {"metal": "Li(110)", "substrate": "NbB2(0001):B"}, "interface": "Li(110) on B-ended NbB₂(0001) (aluminium diboride structure)", "metal_structure": "bcc", "model": "A clean film on a clean face, at 0 K. It is strained to a common cell with at least six of its atoms to a layer, and never to a smaller one or a multiple of that, even where the two lattices match, so it usually meets the face at many different sites. The work of adhesion is the work to part them, or twice the metal's surface energy if that is less. The contact angle follows from it by the Young–Dupré equation.", "method": "r²SCAN+rVV10 with PAW at 450 eV, in the DFT code. The learned potential PET-MAD searched for the face's reconstruction and the film's placing, and DFT relaxed the lowest that it found, with the ceramic's lower half held and the film's outer layers rigid. There is no dipole correction. Each material's crystal and surface energy, and an insulator's band edges, were calculated once beforehand, and aren't among this design's timed runs.", "check_against_measurements": {"summary": "The work of adhesion was compared with published wetting, mostly read at second hand (Samsonov 1973, Passerone 2006 and 2007, and others). Nearly all is of liquid drops, whose works were divided by 0.78, the median ratio of the liquids' measured tensions to the calculated surface energies. On 18 pairs, changes were 1.21 J/m² off, against 1.36 for predicting none. All 18 were calculated to wet fully, though 13 were measured at over 90°, perhaps on oxidised faces. Each value is then twice the metal's surface energy, whatever the substrate. With one disputed pair, Cu on TiB₂, the method is no better than predicting no change. The height is unchecked. Those pairs are all on TiB₂, ZrB₂ and HfB₂, so the other borides are unchecked, as are films of Sb, Bi and compounds.", "properties": {"work of adhesion": {"bar": "missed, with an error in a change of 1.21 J/m² where at most 0.45 was allowed, and 55% of signs right where 80% were needed", "least_change_taken_as_resolved": "1.3 J/m²"}}}, "caution": "Some of these results are doubtful; see the notes after them.", "work_of_adhesion_J_per_m2": 1.1, "work_to_part_J_per_m2": 3.83, "work_to_part_before_sides_relax_J_per_m2": 3.98, "work_to_part_by_PET_MAD_J_per_m2": 3.49, "given_back_as_sides_relax_J_per_m2": {"film": 0.14, "ceramic": 0.01}, "contact_angle_degrees": 0, "metal_surface_energy_J_per_m2": 0.55, "ceramic_surface_energy_mean_of_both_faces_J_per_m2": 3.32, "first_layer_above_highest_ceramic_atom_angstrom": 1.5, "first_layer_to_nearest_ceramic_atom": {"Li–B": {"least_angstrom": 2.32, "mean_angstrom": 2.33, "film_atoms": 10, "film_atoms_near_the_least": 10, "near_means_within_angstrom": 0.35}, "Li–Nb": {"least_angstrom": 3.17, "mean_angstrom": 3.19, "film_atoms": 10, "film_atoms_near_the_least": 10, "near_means_within_angstrom": 0.35}}, "in_the_top_angstrom_of_a_cell_of_the_bare_face": "2 B", "area_angstrom2": 83.2, "film_principal_strains": [0.0342, -0.0572], "angle_as_laid_between_film_shortest_in_plane_bond_and_face_shortest_repeat_degrees": 15.3, "k_mesh": [3, 3, 1], "structure_relaxed_by_PET_MAD": {"cell_angstrom": [[6.199, 5.369, 0.0], [-9.299, 5.369, 0.0], [0.0, 0.0, 28.49]], "elements": ["B", "B", "B", "B", "B", "B", "B", "B", "B", "B", "B", "B", "B", "B", "B", "B", "B", "B", "B", "B", "Nb", "Nb", "Nb", "Nb", "Nb", "Nb", "Nb", "Nb", "Nb", "Nb", "B", "B", "B", "B", "B", "B", "B", "B", "B", "B", "B", "B", "B", "B", "B", "B", "B", "B", "B", "B", "Nb", "Nb", "Nb", "Nb", "Nb", "Nb", "Nb", "Nb", "Nb", "Nb", "B", "B", "B", "B", "B", "B", "B", "B", "B", "B", "B", "B", "B", "B", "B", "B", "B", "B", "B", "B", "Nb", "Nb", "Nb", "Nb", "Nb", "Nb", "Nb", "Nb", "Nb", "Nb", "Li", "Li", "Li", "Li", "Li", "Li", "Li", "Li", "Li", "Li", "Li", "Li", "Li", "Li", "Li", "Li", "Li", "Li", "Li", "Li", "Li", "Li", "Li", "Li", "Li", "Li", "Li", "Li", "Li", "Li", "Li", "Li", "Li", "Li", "Li", "Li", "Li", "Li", "Li", "Li"], "positions_angstrom": [[-6.198, 3.581, 13.692], [-4.649, 6.268, 13.691], [1.549, 6.262, 13.694], [-3.101, 3.581, 13.692], [-1.55, 6.266, 13.693], [-1.551, 0.896, 13.693], [-0.002, 3.58, 13.69], [-3.099, 8.952, 13.692], [-7.748, 6.266, 13.691], [3.1, 3.58, 13.691], [-4.649, 4.476, 13.692], [-3.099, 7.163, 13.692], [-3.101, 1.79, 13.692], [-1.551, 4.476, 13.691], [-0.001, 7.16, 13.693], [-0.001, 1.791, 13.69], [1.549, 4.474, 13.692], [-7.748, 4.477, 13.69], [-6.199, 7.162, 13.692], [4.649, 4.477, 13.691], [-6.199, 5.37, 12.003], [-4.65, 8.054, 12.003], [-4.65, 2.685, 12.004], [-3.1, 5.369, 12.003], [-1.55, 8.054, 12.003], [-1.551, 2.684, 12.003], [-0.001, 5.369, 12.002], [-0.001, 0.001, 12.003], [1.55, 2.685, 12.003], [3.099, 5.369, 12.004], [-6.201, 3.58, 10.335], [-4.651, 6.264, 10.335], [1.548, 6.264, 10.335], [-3.101, 3.58, 10.335], [-1.551, 6.264, 10.335], [-1.551, 0.895, 10.335], [-0.001, 3.58, 10.335], [-3.101, 8.949, 10.335], [-7.75, 6.264, 10.335], [3.098, 3.58, 10.335], [-4.651, 4.474, 10.335], [-3.101, 7.158, 10.335], [-3.101, 1.79, 10.335], [-1.551, 4.474, 10.335], [-0.001, 7.158, 10.335], [-0.002, 1.79, 10.334], [1.548, 4.474, 10.334], [-7.75, 4.474, 10.334], [-6.201, 7.158, 10.334], [4.648, 4.474, 10.335], [-6.199, 5.369, 8.665], [-4.65, 8.053, 8.665], [-4.65, 2.684, 8.665], [-3.1, 5.369, 8.665], [-1.55, 8.053, 8.665], [-1.55, 2.684, 8.665], [0.0, 5.369, 8.665], [0.0, 0.0, 8.665], [1.55, 2.684, 8.665], [3.1, 5.369, 8.665], [-0.0, 8.948, 6.991], [-4.65, 6.264, 6.991], [1.549, 6.264, 6.991], [-3.1, 3.579, 6.991], [-1.55, 6.264, 6.991], [4.649, 6.264, 6.991], [-0.0, 3.579, 6.991], [-3.1, 8.948, 6.991], [-7.75, 6.264, 6.991], [3.099, 3.579, 6.991], [-4.649, 4.474, 6.991], [-3.099, 7.159, 6.991], [-3.099, 1.79, 6.991], [-1.549, 4.474, 6.991], [0.001, 7.159, 6.991], [0.001, 1.79, 6.991], [1.55, 4.474, 6.991], [-7.749, 4.474, 6.991], [-6.199, 7.159, 6.991], [4.65, 4.474, 6.991], [-6.199, 5.369, 5.5], [-4.65, 8.054, 5.5], [-4.65, 2.685, 5.5], [-3.1, 5.369, 5.5], [-1.55, 8.054, 5.5], [-1.55, 2.685, 5.5], [0.0, 5.369, 5.5], [0.0, 0.0, 5.5], [1.55, 2.685, 5.5], [3.1, 5.369, 5.5], [-1.553, 13.417, 15.123], [0.006, 10.74, 15.127], [4.639, 8.054, 15.121], [-3.102, 10.749, 15.119], [-1.549, 8.067, 15.113], [1.551, 8.044, 15.125], [-6.214, 10.729, 15.129], [-4.645, 8.069, 15.125], [3.094, 10.759, 15.12], [-3.11, 16.093, 15.108], [-0.559, 14.283, 18.037], [1.524, 12.073, 18.032], [3.79, 9.93, 18.064], [-3.311, 13.228, 18.062], [-1.293, 11.047, 18.065], [0.896, 8.952, 18.069], [-6.118, 12.166, 18.029], [-4.02, 9.948, 18.047], [-1.893, 7.762, 18.071], [0.408, 5.732, 18.067], [-0.681, 12.624, 20.534], [1.489, 10.477, 20.534], [3.658, 8.329, 20.534], [-3.471, 11.551, 20.534], [-1.301, 9.403, 20.534], [0.869, 7.256, 20.534], [-6.261, 10.477, 20.534], [-4.091, 8.329, 20.534], [4.278, 11.551, 20.534], [-2.851, 14.772, 20.534], [-0.371, 14.235, 22.99], [1.799, 12.088, 22.99], [3.968, 9.94, 22.99], [-3.161, 13.161, 22.99], [-0.991, 11.014, 22.99], [1.179, 8.866, 22.99], [-5.951, 12.088, 22.99], [-3.781, 9.94, 22.99], [-1.611, 7.792, 22.99], [0.559, 5.645, 22.99]]}, "structure_relaxed_by_DFT": {"cell_angstrom": [[6.199, 5.369, 0.0], [-9.299, 5.369, 0.0], [0.0, 0.0, 28.49]], "elements": ["B", "B", "B", "B", "B", "B", "B", "B", "B", "B", "B", "B", "B", "B", "B", "B", "B", "B", "B", "B", "Nb", "Nb", "Nb", "Nb", "Nb", "Nb", "Nb", "Nb", "Nb", "Nb", "B", "B", "B", "B", "B", "B", "B", "B", "B", "B", "B", "B", "B", "B", "B", "B", "B", "B", "B", "B", "Nb", "Nb", "Nb", "Nb", "Nb", "Nb", "Nb", "Nb", "Nb", "Nb", "B", "B", "B", "B", "B", "B", "B", "B", "B", "B", "B", "B", "B", "B", "B", "B", "B", "B", "B", "B", "Nb", "Nb", "Nb", "Nb", "Nb", "Nb", "Nb", "Nb", "Nb", "Nb", "Li", "Li", "Li", "Li", "Li", "Li", "Li", "Li", "Li", "Li", "Li", "Li", "Li", "Li", "Li", "Li", "Li", "Li", "Li", "Li", "Li", "Li", "Li", "Li", "Li", "Li", "Li", "Li", "Li", "Li", "Li", "Li", "Li", "Li", "Li", "Li", "Li", "Li", "Li", "Li"], "positions_angstrom": [[-6.196, 3.581, 13.66], [-4.648, 6.267, 13.661], [1.552, 6.263, 13.66], [-3.098, 3.581, 13.66], [-1.548, 6.266, 13.657], [-1.548, 0.897, 13.661], [0.001, 3.58, 13.66], [-3.097, 8.952, 13.661], [-7.746, 6.265, 13.66], [3.101, 3.58, 13.662], [-4.647, 4.477, 13.66], [-3.098, 7.164, 13.659], [-3.097, 1.792, 13.662], [-1.549, 4.477, 13.659], [0.003, 7.161, 13.658], [0.001, 1.793, 13.66], [1.552, 4.475, 13.66], [-7.746, 4.478, 13.659], [-6.197, 7.161, 13.661], [4.652, 4.478, 13.662], [-6.197, 5.37, 11.972], [-4.648, 8.056, 11.973], [-4.647, 2.686, 11.973], [-3.098, 5.371, 11.973], [-1.548, 8.055, 11.971], [-1.548, 2.686, 11.973], [0.001, 5.37, 11.972], [0.002, 0.002, 11.973], [1.552, 2.686, 11.972], [3.102, 5.37, 11.974], [-6.197, 3.58, 10.329], [-4.647, 6.264, 10.329], [1.552, 6.264, 10.329], [-3.098, 3.58, 10.329], [-1.548, 6.264, 10.329], [-1.548, 0.895, 10.329], [0.002, 3.58, 10.329], [-3.098, 8.949, 10.329], [-7.747, 6.264, 10.329], [3.102, 3.58, 10.329], [-4.65, 4.475, 10.329], [-3.1, 7.16, 10.329], [-3.1, 1.791, 10.329], [-1.55, 4.475, 10.329], [-0.0, 7.16, 10.329], [-0.0, 1.791, 10.329], [1.55, 4.475, 10.329], [-7.749, 4.476, 10.329], [-6.199, 7.16, 10.329], [4.649, 4.476, 10.329], [-6.199, 5.369, 8.665], [-4.65, 8.053, 8.665], [-4.65, 2.684, 8.665], [-3.1, 5.369, 8.665], [-1.55, 8.053, 8.665], [-1.55, 2.684, 8.665], [0.0, 5.369, 8.665], [0.0, 0.0, 8.665], [1.55, 2.684, 8.665], [3.1, 5.369, 8.665], [-0.0, 8.948, 6.991], [-4.65, 6.264, 6.991], [1.549, 6.264, 6.991], [-3.1, 3.579, 6.991], [-1.55, 6.264, 6.991], [4.649, 6.264, 6.991], [-0.0, 3.579, 6.991], [-3.1, 8.948, 6.991], [-7.75, 6.264, 6.991], [3.099, 3.579, 6.991], [-4.649, 4.474, 6.991], [-3.099, 7.159, 6.991], [-3.099, 1.79, 6.991], [-1.549, 4.474, 6.991], [0.001, 7.159, 6.991], [0.001, 1.79, 6.991], [1.55, 4.474, 6.991], [-7.749, 4.474, 6.991], [-6.199, 7.159, 6.991], [4.65, 4.474, 6.991], [-6.199, 5.369, 5.5], [-4.65, 8.054, 5.5], [-4.65, 2.685, 5.5], [-3.1, 5.369, 5.5], [-1.55, 8.054, 5.5], [-1.55, 2.685, 5.5], [0.0, 5.369, 5.5], [0.0, 0.0, 5.5], [1.55, 2.685, 5.5], [3.1, 5.369, 5.5], [-1.551, 13.413, 15.164], [0.012, 10.737, 15.17], [4.647, 8.067, 15.176], [-3.093, 10.752, 15.163], [-1.54, 8.063, 15.146], [1.559, 8.043, 15.164], [-6.201, 10.73, 15.175], [-4.645, 8.068, 15.174], [3.096, 10.754, 15.161], [-3.104, 16.102, 15.148], [-0.582, 14.269, 18.035], [1.538, 12.061, 18.035], [3.778, 9.936, 18.056], [-3.352, 13.186, 18.046], [-1.279, 11.04, 18.043], [0.911, 8.92, 18.057], [-6.174, 12.168, 18.035], [-4.065, 9.96, 18.037], [-1.895, 7.806, 18.112], [0.353, 5.685, 18.104], [-0.674, 12.624, 20.538], [1.496, 10.477, 20.538], [3.666, 8.329, 20.538], [-3.464, 11.551, 20.538], [-1.294, 9.403, 20.538], [0.876, 7.256, 20.538], [-6.253, 10.477, 20.538], [-4.084, 8.329, 20.538], [4.286, 11.551, 20.538], [-2.844, 14.772, 20.538], [-0.364, 14.235, 22.994], [1.806, 12.088, 22.994], [3.976, 9.94, 22.994], [-3.154, 13.161, 22.994], [-0.984, 11.014, 22.994], [1.186, 8.866, 22.994], [-5.943, 12.088, 22.994], [-3.774, 9.94, 22.994], [-1.604, 7.792, 22.994], [0.566, 5.645, 22.994]]}, "work_of_adhesion_is_capped": "The calculated work to part is larger than the metal's own work of cohesion, so the work of adhesion is the latter. The work to part is the interface's, and a margin of under about 0.1 J/m² doesn't settle which would break first.", "notes_on_the_results": {"warnings": ["The first layer's atoms have moved sideways against one another by 1.1 Å in rms, so that layer has turned or rearranged under the rest of the film, and the results are for that structure. In PET-MAD this placing takes 3.49 J/m² to part, against a median of 3.49 for all 16.", "Relaxed from where they part, the two sides would give 3.88 J/m². The work to part is less, since a side lies lower when it's relaxed as it was first made."]}, "run_times": ["search of a film's placings with PET-MAD (130 atoms): 117 s on 16 vCPUs (AMD EPYC).", "r²SCAN+rVV10 relaxation of a slab, 5 runs (40 to 130 atoms): 17 to 138 s each on 16 vCPUs (AMD EPYC, Intel Xeon)."]}